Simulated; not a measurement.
{"formula": "RbAgNiCl6", "space_group": "P312", "property": "relaxed structure and formation energy", "method": {"name": "r²SCAN+U+rVV10 (U = 2.4 eV on Ni)", "program": "dft", "known_error": "On oxides and halides with a U in our tests, it missed measured formation enthalpies by 0.03 eV per atom and volumes by 2% on average. Its competing phases and elements may have used any of our builds. Put on one zero, their energies agreed within 0.13 meV per atom in nine of ten, but about one magnetic run in fifty ended in another state."}, "notes": ["A learned potential took the relaxation's first steps, and DFT finished it. No distortion of lower symmetry was looked for, except any that an order of spins or orbitals brings, so the crystal may be unstable against one.", "The hull is built from a list of measured and predicted phases of these elements, in the same method. Most of those were relaxed by a learned potential and then loosely by DFT, which in a few left the potential's cell as it was.", "The energies of the metals with a U, and of O₂, F₂ and Cl₂, each have a shift that is fitted to measured formation enthalpies.", "The formation energy is relative to bcc Rb, fcc Ag, Ni's fitted energy and Cl₂'s fitted energy.", "Our list of phases has no other structure of this formula, so none was compared.", "Its gap is called direct or indirect in the zone of the magnetic cell, which is twice as large as the crystal's primitive cell and folds its bands.", "r²SCAN+U+rVV10 can choose the wrong magnetic order, or give one to a crystal that really has none."], "caution": "Some of these results are doubtful; see the notes after them.", "structure": {"cell": {"a": 6.313, "c": 7.306}, "sites": [["Rb", "1a", 0, 0, 0], ["Ag", "1d", "1/3", "2/3", 0.5], ["Ni", "1f", "2/3", "1/3", 0.5], ["Cl", "6l", 0.3724, 0.0121, 0.6911]], "relaxed_in": "r²SCAN+U+rVV10 (U = 2.4 eV on Ni)", "before_relaxation": {"source": "a calculated one from the Alexandria database", "space_group": "P312", "cell": {"a": 6.677, "c": 7.017}, "sites": [["Rb", "1a", 0, 0, 0], ["Ag", "1d", "1/3", "2/3", 0.5], ["Ni", "1f", "2/3", "1/3", 0.5], ["Cl", "6l", 0.4016, 0.0494, 0.6881]]}}, "values": {"formation_energy_eV_per_atom": -0.968, "energy_above_hull_meV_per_atom": 100, "band_gap_eV": 0.6, "gap_is_direct": true, "least_direct_gap_eV": 0.6, "density_g_per_cm3": 3.06, "volume_Å3_per_atom": 28.02, "magnetic_order": "antiferromagnetic", "kind_of_order_is_decided_in_this_method": true, "net_moment_μB_per_formula_unit": 0.0, "dimensions_of_bonding": 3, "is_polar": false, "nearest_neighbours_Å": {"Ni–Cl": 2.4, "Ag–Cl": 2.5, "Rb–Cl": 3.23}, "neighbours": {"Rb": "6 Cl at 3.23 Å [RbCl₆ octahedron, angles 77 to 105°]", "Ag": "6 Cl at 2.50 Å [AgCl₆ octahedron, angles 82 to 96°]", "Ni": "6 Cl at 2.40 Å [NiCl₆ octahedron, angles 86 to 96°]", "Cl": "1 Ni at 2.40 Å, 1 Ag at 2.50 Å (Ni–Cl–Ag 96°) and 1 Rb at 3.23 Å"}, "shortest_distances_of_other_pairs_Å": {"Ag–Ni": 3.64}, "lowest_mixture_of_other_formulas": [{"formula": "RbAgCl3", "space_group": "Pm-3m", "share_of_atoms": 0.556, "formation_energy_eV_per_atom": -1.298, "structure_is_from": "the Materials Project"}, {"formula": "NiCl2", "space_group": "R-3m", "share_of_atoms": 0.333, "formation_energy_eV_per_atom": -1.039, "structure_is_from": "the Materials Project"}, {"formula": "Cl2", "share_of_atoms": 0.111}], "energy_above_that_mixture_meV_per_atom": 100}, "notes_on_the_results": {"notes": ["Through its 6 Cl, Ag shares edges with 3 Ni. Through its 6 Cl, Ni shares edges with 3 Ag. That count leaves out Rb.", "Occupations of the d shells' natural orbitals, out of 1 for each spin, with U = 2.4 eV on Ni: Ni, majority 1.00 × 5 and minority 0.99 × 3, 0.17 × 2.", "The crystal has moments on Ag, which has no U, and in our tests on such compounds the gap in r²SCAN+U+rVV10 was typically a third of HSE06's."]}, "run_times": {"relaxation_and_ground_state": ["The learned potential PET-OMat, first guess at the structure, which DFT may not use (9 atoms): 9 s on 4 vCPUs (Intel Xeon).", "r²SCAN+U+rVV10 single point (9 atoms, 4×4×4 k-mesh, spin-polarised): 69 s on 4 vCPUs (Intel Xeon).", "r²SCAN+U+rVV10 search for the lowest filling of the orbitals (9 atoms, 12 k-points, spin-polarised, light settings): 48 s on 4 vCPUs (Intel Xeon).", "r²SCAN+U+rVV10 single point, 11 runs: from 11 s (9 atoms, 4×4×4 k-mesh, light settings) to 60 s (9 atoms, 180 k-points, spin-polarised) on 4 vCPUs (Intel Xeon), summing to 6.0 min.", "r²SCAN+U+rVV10 single point, 6 runs (spin-polarised): from 13 s (18 atoms, 32 k-points, light settings) to 26 s (18 atoms, 96 k-points) on 16 vCPUs (Intel Xeon), summing to 98 s.", "r²SCAN+U+rVV10 relaxation (9 atoms, 81 k-points, spin-polarised, 7 steps): 23 s on 16 vCPUs (Intel Xeon).", "r²SCAN+U+rVV10 single point with band energies, 2 runs (18 atoms, 96 k-points, spin-polarised): 44 s (bands at 55 k-points) and 61 s (bands at 20 k-points) on 16 vCPUs (Intel Xeon).", "Together these used 93 vCPU-minutes."]}}